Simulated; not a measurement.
{"formula": "LiScO2", "space_group": "I4_1/amd", "property": "point defect", "of": {"defect": "Sc on Li's site"}, "method": {"name": "HSE06 supercell at one k-point, with the atoms held where r²SCAN left them after a search in PBEsol, and corrected for its size", "program": "VASP 6.6.1, with our DFT code for the band gap and the permittivities, and pydefect 0.10.1 for the correction"}, "notes": ["Charges from +2 to −4 were calculated, in a supercell of 96 atoms whose images lie 10.0 Å apart. There, at one mean-value k-point, away from Γ, VASP relaxed 29 defect structures with PBEsol, and then, with r²SCAN, the best at each charge that the defect held. A relaxation stops, often at its first step in the second functional, once it is predicted to gain under 4 meV more in the first or 8 meV in the second, and that gain is counted. One that runs out of steps may have up to 50 meV left. The size correction (after Kumagai and Oba) uses a static permittivity of 17 to 35 by axis.", "VASP then ran HSE06 on five of the defect's structures and on the perfect cell, with the atoms held. Those are the states that were stable in r²SCAN or might become so, with any other spin that lay lowest in PBEsol but that neither of the two could hold, and the hybrid hasn't tested any other charge. The valence-band top is the perfect cell's highest level, moved by r²SCAN's step from its k-point to the true top, and the gap of 5.8 eV is HSE06's by our DFT code.", "Each charge's spin was chosen at a k-point that splits degenerate levels, and in PBEsol unless another came close there, so a higher one may be the true one. Only the nearest neighbours are listed, so longer bonds may be left out.", "The remaining notes are on the crystal's structure and ground state.", "The gap in r²SCAN is typically 20 to 30% too narrow, by our tests."], "caution": "Some of these results are doubtful; see the notes after them.", "structure": {"origin_choice": 2, "cell": {"a": 4.18, "c": 9.277}, "sites": [["Li", "4a", 0, 0.75, 0.125], ["Sc", "4b", 0, 0.25, 0.375], ["O", "8e", 0, 0.25, 0.1461]], "relaxed_in": "r²SCAN", "starting_structure": "a calculated one from the Materials Project"}, "values": {"host_band_gap_eV": 5.75, "stable_charges": [2, 1, 0, -1], "further_charges_may_be_stable": true, "transition_levels": [{"charges": "+2/+1", "above_valence_band_eV": 5.01, "below_conduction_band_eV": 0.74}, {"charges": "+1/0", "above_valence_band_eV": 5.43, "below_conduction_band_eV": 0.33}, {"charges": "0/-1", "above_valence_band_eV": 5.73, "below_conduction_band_eV": 0.02}]}, "ground_state": {"method": "r²SCAN", "program": "our DFT code", "energy_above_hull_meV_per_atom": 0, "magnetic_order": "none"}, "notes_on_the_results": {"notes": ["A charge of −2 isn't counted, since its last carriers may belong to the host, and stay near the defect only in so small a cell. But it may be a real state of the defect.", "As the Fermi level rises through the gap, the defect's charge seems to go from +2 to +1, then 0, then −1, then −2. (+2/+1) lies 5.01 eV above the valence-band top and 0.74 eV below the conduction-band bottom. (+1/0) lies 5.43 eV above the valence-band top and 0.33 eV below the conduction-band bottom. (0/−1) lies 5.73 eV above the valence-band top and 0.02 eV below the conduction-band bottom. (−1/−2) isn't settled, and came out 5.74 eV above the valence-band top and 0.01 eV below the conduction-band bottom.", "Counting from the valence-band top, the study from r²SCAN's energies, in the same gap, has (+2/+1) at 4.82 eV; (+1/0) at 5.14 eV; (0/−1) at 5.38 eV. Not all of that study's levels are settled.", "At a charge of +2, it has 6 O at 2.06 to 2.27 Å, where Li had 6 O at 2.10 to 2.52 Å. At a charge of +1, with one unpaired electron and 51% of the atoms' spin on one Sc, it has 6 O at 2.14 to 2.29 Å, where Li had 6 O at 2.10 to 2.52 Å. At a charge of 0, with two unpaired electrons and 36% of the atoms' spin on one Sc, it has 6 O at 2.15 to 2.47 Å, where Li had 6 O at 2.10 to 2.52 Å. At a charge of −1, with three unpaired electrons, it has 6 O at 2.19 to 2.32 Å, where Li had 6 O at 2.10 to 2.52 Å. At a charge of −2, it has 6 O at 2.16 to 2.53 Å, where Li had 6 O at 2.10 to 2.52 Å.", "Where Sc has a partly filled d or f shell, its levels are less sure, since its structures and spins come from semilocal functionals, and a hybrid too can misplace such a shell. That near the conduction-band bottom, and at so high a charge, (−1/−2) may not lie in the gap at all, given the error of the correction for the cell's size.", "In r²SCAN another spin lay about as low at a charge of 0 and −1. The hybrid may not have been run with that spin, so such a charge may be more stable than it seems here.", "HSE06 often makes so wide a gap too narrow, by a few tenths of an eV or, in the widest, by over 2 eV, so levels may lie further from one edge or both than is given, and one just inside the true gap may be missed.", "The remaining notes are on the crystal's structure and ground state.", "Learned potentials relaxed some other structures of this formula and put them higher, and DFT didn't calculate them, so one may still be lower."], "on_the_method": {"known_error": "This sort of defect wasn't checked systematically, but donors' levels deeper than 0.1 eV were 0.3 eV from measured ones on average, and anion vacancies' 0.5 eV."}}, "run_times": {"this_property": ["Our DFT code, r²SCAN single point (8 atoms, 128 k-points): 4 s on 4 vCPUs (Intel Xeon 6975P-C).", "Our DFT code, HSE06 single point with band energies (8 atoms, 75 k-points, bands at 2 k-points): 14 s on 16 vCPUs (Intel Xeon).", "Our DFT code, r²SCAN single point with band energies (8 atoms, 245 k-points, bands at 4 k-points): 10 s on 4 vCPUs (Intel Xeon).", "Our DFT code, r²SCAN DFPT Γ-point phonons, permittivity and Born charges with their ground state (8 atoms, 128 k-points, further k-points of its own for the field's response): 22 s on 4 vCPUs (AMD EPYC).", "pydefect, finite-size charge corrections, 34 runs: 2 to 4 s each on 4 vCPUs (AMD EPYC), summing to 1.9 min.", "Its runs, timed or not, include those on the perfect crystal, and the semilocal search for the defect's structures."]}}